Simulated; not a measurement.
{"formula": "Ag2CdSnTe3S", "space_group": "Cm", "property": "Seebeck coefficient against doping and temperature", "of": {"carriers": "holes"}, "method": {"name": "Boltzmann equation at a constant relaxation time, on r²SCAN's bands with spin–orbit coupling and without rVV10", "program": "The DFT code and BoltzTraP2 26.3.1", "known_error": "In our tests on 18 doped crystals with gaps under 1 eV in r²SCAN, it missed 76 measured coefficients by 24 μV/K in the median, and nine in ten by under 100."}, "notes": ["BoltzTraP2 interpolated the bands from 447 k-points that symmetry leaves distinct, and misses further points near the edges by about 2 meV.", "The undoped values hang on the gap, and the coefficient above all on the assumption that electrons and holes have the same relaxation time. At 300 K they hold only for a perfect crystal, since a real one's defects can outnumber so few carriers.", "Each mass is that of one parabolic band with as many holes and the same conductivity or Seebeck coefficient. Those are of the holes alone, and count the undoped crystal's own among them.", "The values without an axis are for grains of all orientations side by side. In so low a symmetry the axes are the conductivity's principal ones, which are found anew at each doping and temperature.", "While one sign of carrier conducts, the coefficient depends on how the relaxation time changes with energy, and not on its length. The second set of values has scattering in proportion to the density of states, which in doped crystals missed measurements by more, nearly always falling short, and sometimes had the wrong sign.", "Doping only moves the Fermi level in the static crystal's bands, which is crude at 10²¹ per cm³. Phonon drag and polarons are left out, and whether the crystal can be so doped or so heated isn't calculated.", "The remaining notes are on the crystal's structure and ground state.", "The ground state's two gaps alone don't show whether spin–orbit coupling has inverted the bands.", "r²SCAN+rVV10 puts Cu's and Ag's filled d levels too high, so such a compound's gap is typically 0.6 to 1.1 eV too narrow, and can close."], "caution": "Some of these results are doubtful; see the notes after them.", "values": {"net_doping_per_cm3": [1e+18, 1e+19, 1e+20, 1e+21], "seebeck_coefficient_microvolt_per_K": {"300 K": [369, 213, 108, 58], "600 K": [-41, 290, 208, 96], "900 K": [-73, 55, 260, 125]}, "seebeck_coefficient_with_scattering_by_density_of_states_microvolt_per_K": {"300 K": [157, 110, 22, 26], "600 K": [-182, -120, 57, 37], "900 K": [-114, -137, -35, 46]}, "seebeck_coefficient_by_axis_microvolt_per_K": {"best conducting": {"300 K": [375, 209, 105, 61], "600 K": [88, 323, 208, 95], "900 K": [38, 175, 266, 119]}, "second": {"300 K": [382, 238, 114, 40], "600 K": [-111, 257, 199, 79], "900 K": [-127, -29, 236, 114]}, "third": {"300 K": [299, 190, 117, 68], "600 K": [-212, 143, 236, 129], "900 K": [-200, -141, 265, 173]}}, "conductivity_over_relaxation_time_1e18_per_ohm_m_s": {"300 K": [0.08, 0.7, 4.9, 34], "600 K": [0.35, 0.57, 4.3, 32], "900 K": [1.3, 1.2, 3.8, 30]}, "conductivity_over_relaxation_time_by_axis_1e18_per_ohm_m_s": {"best conducting": {"300 K": [0.18, 1.5, 10, 74], "600 K": [0.5, 1.2, 9.2, 69], "900 K": [1.7, 1.9, 8.0, 63]}, "second": {"300 K": [0.042, 0.39, 3.3, 18], "600 K": [0.29, 0.37, 2.8, 17], "900 K": [1.1, 0.92, 2.3, 16]}, "third": {"300 K": [0.022, 0.17, 1.0, 10], "600 K": [0.25, 0.18, 1.1, 10], "900 K": [1.0, 0.76, 1.2, 11]}}, "undoped_seebeck_coefficient_microvolt_per_K": {"300 K": -164, "600 K": -108, "900 K": -85}, "undoped_seebeck_coefficient_with_scattering_by_density_of_states_microvolt_per_K": {"300 K": -324, "600 K": -167, "900 K": -111}, "undoped_seebeck_coefficient_by_axis_microvolt_per_K": {"best conducting": {"300 K": -33, "600 K": 0, "900 K": 22}, "second": {"300 K": -244, "600 K": -159, "900 K": -135}, "third": {"300 K": -326, "600 K": -227, "900 K": -204}}, "undoped_conductivity_over_relaxation_time_1e18_per_ohm_m_s": {"300 K": 0.026, "600 K": 0.39, "900 K": 1.3}, "undoped_conductivity_over_relaxation_time_by_axis_1e18_per_ohm_m_s": {"best conducting": {"300 K": 0.037, "600 K": 0.51, "900 K": 1.7}, "second": {"300 K": 0.021, "600 K": 0.35, "900 K": 1.2}, "third": {"300 K": 0.019, "600 K": 0.32, "900 K": 1.1}}, "undoped_carriers_of_each_sign_per_cm3": {"300 K": 7.4e+16, "600 K": 1.6e+18, "900 K": 7.9e+18}, "fermi_level_below_the_valence_band_top_eV": {"300 K": [-0.05, 0.02, 0.12, 0.29], "600 K": [-0.14, -0.06, 0.08, 0.28], "900 K": [-0.19, -0.15, 0.01, 0.25]}, "conductivity_mass_in_electron_masses": {"300 K": [0.36, 0.4, 0.57, 0.83], "600 K": [0.55, 0.57, 0.65, 0.88], "900 K": [0.71, 0.71, 0.76, 0.95]}, "seebeck_mass_in_electron_masses": {"300 K": [0.44, 0.5, 0.85, 2.0], "600 K": [0.85, 0.88, 1.1, 1.7], "900 K": [1.2, 1.2, 1.3, 1.6]}, "highest_power_factor_over_relaxation_time_1e10_W_per_m_K2_s": {"300 K": 12, "600 K": 31, "900 K": 48}, "doping_at_that_power_factor_per_cm3": {"300 K": 8e+20, "600 K": 7e+20, "900 K": 7e+20}, "seebeck_coefficient_at_that_power_factor_microvolt_per_K": {"300 K": 67, "600 K": 116, "900 K": 147}, "with_a_coefficient_of_at_least_100_microvolt_per_K": {"highest_power_factor_over_relaxation_time_1e10_W_per_m_K2_s": {"300 K": 6.1}, "doping_at_that_power_factor_per_cm3": {"300 K": 1e+20}, "seebeck_coefficient_at_that_power_factor_microvolt_per_K": {"300 K": 101}}, "gap_of_these_bands_eV": 0.18}, "structure": {"cell": {"a": 8.717, "b": 8.92, "c": 7.634, "beta": 124.19}, "sites": [["Ag", "4b", 0, 0.2223, 0], ["Cd", "2a", 0.4851, 0, 0.4593], ["Sn", "2a", 0.0106, 0, 0.4704], ["Te", "2a", 0.6248, 0, 0.2001], ["Te", "4b", 0.1201, 0.2478, 0.7316], ["S", "2a", 0.1262, 0, 0.2415]], "relaxed_in": "r²SCAN+rVV10", "starting_structure": "a calculated one from the Open Quantum Materials Database"}, "ground_state": {"method": "r²SCAN+rVV10", "program": "dft", "energy_above_hull_meV_per_atom": 53, "magnetic_order": "none"}, "notes_on_the_results": {"notes": ["The undoped crystal's own electrons and holes change the coefficient by 10 μV/K or more up to 10¹⁸ per cm³ at 300 K, up to 10¹⁹ at 600 K and up to 10²⁰ at 900 K, and the second set's often at heavier doping and lower temperature too. Those values, of which some even have their sign reversed, hang on the gap, and on giving electrons and holes the same relaxation time. r²SCAN usually makes a gap too narrow. HSE06 gives these bands a gap of 0.57 eV.", "The bands have a gap of 0.18 eV, against a gap of 0.26 eV without spin–orbit coupling.", "Within 0.3 eV of their top, the valence bands have maxima at a point near k = (0, 0.08, 0) (2 valleys, with one spin), at the zone-boundary point k = (1, 0, −0.5) (one valley, 0.18 eV lower) and at Γ (one valley, 0.20 eV lower). Here k is in the reciprocal axes of the conventional cell. Valleys with a barrier of under 15 meV between them count as one. Where the coupling parts the spins, a valley that is named for a point may lie beside it.", "The highest power factor is sought among the dopings of 10¹⁷ to 10²¹ per cm³ that give the coefficient the carriers' own sign, and leave the Fermi level within 0.5 eV of the gap. At 300 K its coefficient is under 100 μV/K in size, so the carriers' own conduction of heat would leave a poor thermoelectric."]}, "run_times": {"this_property": ["r²SCAN single point, 2 runs (8 atoms): 11 s (36 k-points) and 27 s (144 k-points) on 4 vCPUs (AMD EPYC).", "r²SCAN single point with band energies (8 atoms, 100 k-points, bands at 146 k-points): 21 s on 16 vCPUs (AMD EPYC).", "r²SCAN single point with band energies, 3 runs (8 atoms, 100 k-points): from 24 s (bands at 13 k-points) to 29 s (bands at 30 k-points) on 4 vCPUs (AMD EPYC), summing to 78 s.", "r²SCAN+SOC single point with band energies, 4 runs (8 atoms, 75 k-points): from 36 s (bands at 57 k-points) to 1.8 min (bands at 230 k-points) on 16 vCPUs (AMD EPYC), summing to 4.3 min.", "BoltzTraP2, band interpolation and Boltzmann transport (8 atoms, 8 bands, 447 irreducible k-points): 23 s on 4 vCPUs (AMD EPYC).", "BoltzTraP2, band interpolation and search for valleys (8 atoms, 8 bands, 447 irreducible k-points): 19 s on 4 vCPUs (AMD EPYC).", "Together these used 84 vCPU-minutes."]}}